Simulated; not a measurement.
{"formula": "SrFeTeO6", "space_group": "C2", "property": "surface energy and band edges", "of": {"face": "(0 2 1)", "terminations": ["1.5 O (out of 2 O), with Te at 0.53 Å beneath it as cut", "0.5 O (out of 2 O), with O at 1.22 Å beneath it as cut"]}, "method": {"name": "r²SCAN on a slab", "program": "dft"}, "notes": ["The cut shares one plane's atoms unevenly between the two sides, and a face that ends in a whole plane can have very different values.", "The cut breaks 4.1 Fe–O (1.86 to 1.88 Å), 4.1 Sr–O (2.52 to 2.54 Å) and 4.1 Te–O (1.95 Å) bonds per nm², for the two new faces together.", "The slab's two sides differ, so its energy and stress are their means, and any pair of numbers is in the order of the terminations.", "The slab is bare and stoichiometric. A learned potential (PET-OMat) chose its cut.", "The values leave out spin–orbit coupling.", "The remaining notes are on the crystal's structure and ground state.", "r²SCAN can choose the wrong magnetic order, or give one to a crystal that really has none."], "caution": "Some of these results are doubtful; see the notes after them.", "structure": {"cell": {"a": 5.256, "b": 8.669, "c": 5.403, "beta": 91.94}, "sites": [["Sr", "2a", 0, 0, 0], ["Fe", "2b", 0, 0.6732, 0.5], ["Te", "2b", 0, 0.3341, 0.5], ["O", "4c", 0.1165, 0.5109, 0.6976], ["O", "4c", 0.1808, 0.1992, 0.7161], ["O", "4c", 0.1906, 0.8176, 0.6874]], "relaxed_in": "r²SCAN", "starting_structure": "a calculated one from the Open Quantum Materials Database", "slab": {"atoms": 108, "thickness_A": 20.3, "surface_cell": {"a": 7.47, "b": 10.36, "gamma": 109.9}}}, "values": {"mean_surface_energy_J_per_m2": null, "ionisation_energy_eV": null, "electron_affinity_eV": null}, "ground_state": {"method": "r²SCAN", "program": "dft", "energy_above_hull_meV_per_atom": 0, "magnetic_order": "antiferromagnetic"}, "notes_on_the_results": {"notes": ["As cut, the slab has an electric field inside, from a polar cut or from charge that passes between its sides, and it wasn't relaxed. Another termination of this face needn't have one. Such a field tilts a slab's levels, and makes its energy depend on its thickness. So its figures are unreliable, and none is given as a value.", "In r²SCAN+U (U = 2.5 eV on Fe) the crystal has a gap of 0.49 eV. Here it's relaxed and cut without the U, which our slabs keep only for closed shells, or for magnets with a clear gap. The slab's d or f electrons may still have settled in other orbitals than the crystal's, which isn't checked directly.", "The remaining notes are on the crystal's structure and ground state.", "Without a U, the gap in r²SCAN of a compound with moments on an open d shell can be several times too narrow."], "on_the_method": {"known_error": "None applies, since it gives no value."}}, "run_times": {"this_property": ["The learned potential PET-OMat, first guess at the structure, which DFT may not use (18 atoms): 10 s on 4 vCPUs (AMD EPYC).", "The learned potential PET-OMat, screening and relaxations of candidate slabs, 6 runs: from 86 s (at most 96 atoms, 1 face) to 9.0 min (at most 96 atoms, 13 faces) on 16 vCPUs (AMD EPYC), summing to 23 min.", "r²SCAN single point, 36 runs (spin-polarised): from 23 s (18 atoms, 144 k-points) to 45 min (108 atoms, 48 k-points, cell with vacuum) on 16 vCPUs, summing to 3.6 h.", "r²SCAN single point, 2 runs (18 atoms, 120 k-points, spin-polarised): 55 to 73 s each on 4 vCPUs (Intel Xeon 6975P-C).", "r²SCAN single point, 2 runs (spin-polarised): 3 s (18 atoms, 120 k-points) and 6 s (72 atoms, 12 k-points, cell with vacuum) on one H100 GPU.", "r²SCAN relaxation in a fixed cell, 9 runs (spin-polarised, cell with vacuum): from 82 s (72 atoms, 9 k-points, 5 steps) to 6.8 min (54 atoms, 56 k-points, 8 steps) on 16 vCPUs (AMD EPYC), summing to 41 min.", "r²SCAN single point with band energies, 4 runs (spin-polarised): from 19 s (18 atoms, 72 k-points, bands at 1 k-point) to 6.4 min (108 atoms, 12 k-points, bands at 17 k-points, cell with vacuum) on 16 vCPUs, summing to 18 min.", "r²SCAN single point with band energies (18 atoms, 32 k-points, bands at 1 k-point, spin-polarised): 23 s on 4 vCPUs (Intel Xeon).", "HSE06 single point with band energies (18 atoms, 32 k-points, bands at 3 k-points, spin-polarised): 63 s on 16 vCPUs (Intel Xeon).", "HSE06 single point, 3 runs (72 atoms, spin-polarised, cell with vacuum): from 4.1 min (4 k-points) to 16 min (6 k-points) on 16 vCPUs, summing to 27 min.", "HSE06 single point (36 atoms, 16 k-points, spin-polarised, cell with vacuum): 2.4 h on 16 vCPUs (AMD EPYC).", "Together these used 126 vCPU-hours and 9 s of an H100.", "These runs were for 9 cuts of its faces together."]}}